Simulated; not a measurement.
{"formula": "Am2O(PO4)2", "space_group": "Cmce", "property": "orbital make-up of the electronic states", "method": {"name": "r²SCAN, with Löwdin's projections of the states", "program": "our DFT code", "known_error": "In our tests on 61 crystals, our DFT code and VASP agreed within 0.05 eV on a centre and 1 point on a share nine times in ten, but another choice of orbitals often changes a share by 10 to 60% of itself, and typically moves a centre by 0.1 eV, or by 0.3 for an early metal's d and 0.7 for a metal's p."}, "notes": ["Our DFT code projects the states on free atoms' orbitals, made orthogonal by Löwdin's method, and our own script averages over energy, so counts and shares are approximate.", "A shell's centre is the mean energy of the middle 80% of its filled states, over all its element's atoms, and its marks are the means around their 10% and 90% points. Its count includes its share of the bonds, so a formally empty shell has one too.", "What a shell has below the lowest energy that is counted, as in the 2s bands of N, O and F, is left out, so its count can be short.", "Energies are from the valence-band top, and states are counted down to −12 eV. A shell may have gaps between its marks, so its centre is a mean and needn't be a level. Weight in a distant band can pull a mark far out, and the centre too.", "In reality the 5f states of Am are much changed by spin–orbit coupling and by correlation, which are left out, so their figures are only a rough guide.", "The shares of the highest filled and the lowest empty state are means over any states that are degenerate with them. Those within 0.3 eV can differ, since a flatter band nearby can outweigh that state.", "The rest of the states lies in shells that aren't named, such as most elements' outer s, or in no orbital, as between the atoms. Most metals' empty p shells aren't projected on, so their neighbours' counts and shares take in part of that weight.", "The d shell of Am is wide enough to take in part of the neighbours' states, so its weight in the filled states can be too high.", "The remaining notes are on the crystal's structure and ground state.", "Nearly all the compounds of Am from which the hull is built are copies of like elements' compounds, so a missing competing phase is likelier than usual.", "A partly filled 5f shell has several states in r²SCAN, and a calculation can end in one that is up to 0.1 eV per atom above the lowest, with another gap and another ranking of the magnetic orders. In our tests against measurement, r²SCAN bound trivalent americium too weakly, by about 0.8 eV for each Am atom, and tetravalent by 0.4. So it can make americium divalent where it really isn't.", "r²SCAN puts the filled 5f levels of americium too high and the empty ones too low, so the real gap may be much wider than r²SCAN's, as it was by 1.5 to 2 eV in our tests of three dioxides.", "r²SCAN can choose the wrong magnetic order, or give one to a crystal that really has none."], "caution": "The crystal's structure or ground state is in some doubt; see the notes after the results.", "values": {"filled_shells": {"Am 6d": {"electrons_per_atom": 1.3, "centre_eV": -3.75, "lower_mark_eV": -6.8, "upper_mark_eV": -1.6}, "Am 5f": {"electrons_per_atom": 5.8, "centre_eV": -1.15, "lower_mark_eV": -2.9, "upper_mark_eV": -0.2}, "P 3p": {"electrons_per_atom": 1.0, "centre_eV": -5.48, "lower_mark_eV": -6.1, "upper_mark_eV": -2.9}, "O 2p": {"electrons_per_atom": 4.8, "centre_eV": -3.03, "lower_mark_eV": -6.2, "upper_mark_eV": -0.9}}, "shares_within_0.3_eV_of_the_valence_band_top_percent": {"Am 5f": 52, "O 2p": 44, "Am 6d": 1, "the rest": 2}, "shares_within_0.3_eV_of_the_conduction_band_bottom_percent": {"Am 5f": 82, "O 2p": 14, "Am 6d": 1, "the rest": 3}, "shares_of_the_highest_filled_state_percent": {"Am 5f": 49, "O 2p": 48, "Am 6d": 1, "the rest": 2}, "shares_of_the_lowest_empty_state_percent": {"Am 5f": 85, "O 2p": 11, "Am 6d": 1, "P 3p": 1, "the rest": 3}}, "structure": {"cell": {"a": 7.003, "b": 8.965, "c": 12.541}, "sites": [["Am", "8f", 0, 0.2067, 0.0689], ["P", "8f", 0, 0.1059, 0.3578], ["O", "4a", 0, 0, 0], ["O", "8f", 0, 0.0623, 0.6271], ["O", "8f", 0, 0.1423, 0.2397], ["O", "16g", 0.1704, 0.1802, 0.417]], "relaxed_in": "r²SCAN", "starting_structure": "a guess, made by putting other elements into another crystal's structure, with its cell estimated from like compounds, by learned potentials and a fit to DFT's volumes"}, "ground_state": {"method": "r²SCAN", "program": "our DFT code", "energy_above_hull_meV_per_atom": 47, "magnetic_order": "antiferromagnetic"}, "notes_on_the_results": {"notes": ["The remaining notes are on the crystal's structure and ground state.", "The ground state's moments on americium are the spins alone, without the orbital moments that spin–orbit coupling brings. The real moments on americium, and their order, may be quite different, or they may vanish."]}, "run_times": {"this_property": ["Our DFT code, r²SCAN single point with density of states (26 atoms, 108 k-points, 500-point k-mesh for the density of states, spin-polarised): 4.3 min on 16 vCPUs (Intel Xeon)."]}}